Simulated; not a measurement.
{"material": "amorphous Ta₀.₇Ho₀.₃O₂.₂ on Ge", "family": "amorphous insulators on silicon, germanium and other cubic channels", "design": {"channel": "Ge", "host": "Ta", "guest": "Ho", "share": 0.3, "nitrogen": 0}, "what": "one periodic stack of amorphous Ta₀.₇Ho₀.₃O₂.₂ and Ge(001), with two interfaces", "formula": "Ho12Ta28Ge88O104", "method": "A stack is periodic, with two abrupt interfaces on Ge(001), and has no native oxide, interlayer, hydrogen or fixed charge. The insulator has just enough extra anions to take the electrons of the faces' cut bonds. The insulator was melted and quenched between the faces by the learned potential PET-MAD, with every mass set to 25 u, under restraints that keep the channel whole, its back bonds free of anions, the anions apart and the film unpolarised. Then r²SCAN relaxed it for up to about eight steps at one k-point, with the channel's inner planes held, and lined up the two sides by the potentials at their atoms. The insulator's edges are medians over 6 cells of the glass alone, which PET-MAD quenched and r²SCAN relaxed. They are from PBE0 with 1/ε∞ of exact exchange, in one snapshot of PET-MAD's zero-point and 300 K vibrations. The channel's edges are HSE06's at r²SCAN's lattice, with the valence edge raised as spin–orbit coupling raises r²SCAN's. The code is our DFT code, but for the channel's lattice and spin–orbit shift and the glass's ε∞, which are VASP's.", "check_against_measurements": {"summary": "This method failed its check, against internal photoemission from one group on 12 channels and photoemission from seven groups on silicon. Between channels, a change in the insulator's conduction edge over the channel's valence edge was 0.68 eV off (root mean square), where 0.5 was allowed and predicting no change gives 0.70. A change of insulator was 0.69 eV off for electrons, against 0.64, and 0.87 for holes, against 0.92. Without silica, both were about twice as far off as predicting no change. Against internal photoemission, the conduction edges of insulators other than silica lay 0.5 eV too low on silicon, on average, and 0.5 eV too high on germanium. Barriers for holes were 0.7 eV too high on average, and Al₂O₃'s and HfO₂'s on silicon 0.9 to 2.3 eV too high. Nine of the alloy channels weren't compared, SiGe among them. The channel's gap, which the barrier for electrons subtracts, is unchecked, as are the density, the permittivity and the bonds.", "properties": {}}, "known_limit": "Where our DFT code holds a lanthanide's 4f shell in the core, it uses pslibrary's PAW files with an added f projector. That projector was set by agreement with VASP, so a repeat in VASP isn't wholly independent.", "caveats": ["The potential feels no long-range field, and it sets where the ions near the interface end up, and so the interface's dipole. Melting eight pairs again in r²SCAN moved their mean barriers by up to 0.7 eV, and the standard errors leave that out.", "A stack has a gap if r²SCAN gives it over 0.3 eV at its one k-point. The others are averaged in, and the mean is unsound if they are the majority.", "The learned potential treated Ho as Y. DFT has Ho with its 4f shell in the core, so the edges leave out any 4f levels.", "By our own rule, a cell is partly crystallised if its cations' strongest Bragg peak is over half a perfect crystal's. Glassy ones have 0.15 to 0.4 of it, and some lie between.", "The hybrid's gaps of these glasses can miss those of real films by about 2 eV either way. Silica's is 9.9 eV against a measured 8.9 (Afanas'ev and Stesmans, 2000)."], "this_stack": {"electron_barrier_ev": 1.589, "hole_barrier_ev": 3.56, "r2scan_gap_at_one_k_point_ev": 0.633}, "mean_of_all_stacks": {"electron_barrier_ev": 1.82, "hole_barrier_ev": 3.329, "percent_with_a_gap": 100.0}, "partly_crystallised": false, "strongest_bragg_peak_of_the_cations": 0.261, "mean_atom_of_the_channel_faces": {"bonds_to_insulator_anions": 2.125, "bonds_to_insulator_cations": 0.0, "bonds_along_the_face": 0.0, "share_with_under_four_bonds": 0.0}, "largest_force_left_ev_angstrom": 0.249, "quench_ps": 13.8, "structure_from_learned_potential": {"lattice_angstrom": [[11.361, 0.0, 0.0], [0.0, 11.361, 0.0], [0.0, 0.0, 33.742]], "sites_fractional": [["Ge", 0.9759, 0.9311, 0.4451], ["Ge", 0.2661, 0.2718, 0.4198], ["Ge", 0.0335, 0.5096, 0.4271], ["Ge", 0.2367, 0.7231, 0.4226], ["Ge", 0.5319, 0.0145, 0.4177], ["Ge", 0.7567, 0.226, 0.4179], ["Ge", 0.5041, 0.4538, 0.4261], ["Ge", 0.734, 0.7607, 0.4203], ["Ge", 0.1315, 0.3819, 0.377], ["Ge", 0.3755, 0.1247, 0.3815], ["Ge", 0.1142, 0.8726, 0.3862], ["Ge", 0.3867, 0.6114, 0.3835], ["Ge", 0.6339, 0.3608, 0.3778], ["Ge", 0.9013, 0.1054, 0.3811], ["Ge", 0.6284, 0.8785, 0.3718], ["Ge", 0.8751, 0.6189, 0.3862], ["Ge", 0.0001, 0.2507, 0.3381], ["Ge", 0.2455, 0.9972, 0.3408], ["Ge", 0.994, 0.7481, 0.3405], ["Ge", 0.257, 0.5046, 0.3368], ["Ge", 0.4986, 0.2457, 0.3368], ["Ge", 0.7601, 0.0087, 0.3356], ["Ge", 0.4962, 0.7457, 0.3376], ["Ge", 0.7523, 0.5004, 0.3392], ["Ge", 0.125, 0.125, 0.2946], ["Ge", 0.375, 0.375, 0.2946], ["Ge", 0.125, 0.625, 0.2946], ["Ge", 0.375, 0.875, 0.2946], ["Ge", 0.625, 0.125, 0.2946], ["Ge", 0.875, 0.375, 0.2946], ["Ge", 0.625, 0.625, 0.2946], ["Ge", 0.875, 0.875, 0.2946], ["Ge", 0.0, 0.0, 0.2525], ["Ge", 0.25, 0.25, 0.2525], ["Ge", 0.0, 0.5, 0.2525], ["Ge", 0.25, 0.75, 0.2525], ["Ge", 0.5, 0.0, 0.2525], ["Ge", 0.75, 0.25, 0.2525], ["Ge", 0.5, 0.5, 0.2525], ["Ge", 0.75, 0.75, 0.2525], ["Ge", 0.125, 0.375, 0.2104], ["Ge", 0.375, 0.125, 0.2104], ["Ge", 0.125, 0.875, 0.2104], ["Ge", 0.375, 0.625, 0.2104], ["Ge", 0.625, 0.375, 0.2104], ["Ge", 0.875, 0.125, 0.2104], ["Ge", 0.625, 0.875, 0.2104], ["Ge", 0.875, 0.625, 0.2104], ["Ge", 0.0, 0.25, 0.1683], ["Ge", 0.25, 0.0, 0.1683], ["Ge", 0.0, 0.75, 0.1683], ["Ge", 0.25, 0.5, 0.1683], ["Ge", 0.5, 0.25, 0.1683], ["Ge", 0.75, 0.0, 0.1683], ["Ge", 0.5, 0.75, 0.1683], ["Ge", 0.75, 0.5, 0.1683], ["Ge", 0.125, 0.125, 0.1263], ["Ge", 0.375, 0.375, 0.1263], ["Ge", 0.125, 0.625, 0.1263], ["Ge", 0.375, 0.875, 0.1263], ["Ge", 0.625, 0.125, 0.1263], ["Ge", 0.875, 0.375, 0.1263], ["Ge", 0.625, 0.625, 0.1263], ["Ge", 0.875, 0.875, 0.1263], ["Ge", 0.0043, 0.9993, 0.0818], ["Ge", 0.2514, 0.2453, 0.0843], ["Ge", 0.0016, 0.5027, 0.0842], ["Ge", 0.2436, 0.7597, 0.0843], ["Ge", 0.5011, 0.0058, 0.0808], ["Ge", 0.7436, 0.2519, 0.0851], ["Ge", 0.5002, 0.5056, 0.0834], ["Ge", 0.7499, 0.7529, 0.0819], ["Ge", 0.1274, 0.3734, 0.0453], ["Ge", 0.3724, 0.1326, 0.0372], ["Ge", 0.117, 0.8643, 0.036], ["Ge", 0.3766, 0.6422, 0.0446], ["Ge", 0.6241, 0.3766, 0.0419], ["Ge", 0.8669, 0.1286, 0.0446], ["Ge", 0.6339, 0.8861, 0.0379], ["Ge", 0.8836, 0.6306, 0.0407], ["Ge", 0.9768, 0.2706, 0.0067], ["Ge", 0.2716, 0.9796, 0.9958], ["Ge", 0.9591, 0.7556, 0.9837], ["Ge", 0.2592, 0.5008, 0.0087], ["Ge", 0.4709, 0.2952, 0.9979], ["Ge", 0.7789, 0.9977, 0.9943], ["Ge", 0.4879, 0.7777, 0.9994], ["Ge", 0.7698, 0.4818, 0.0023], ["Ho", 0.2473, 0.2699, 0.8206], ["O", 0.9845, 0.7657, 0.7332], ["O", 0.0952, 0.1113, 0.8808], ["O", 0.39, 0.4339, 0.9845], ["O", 0.4286, 0.6188, 0.4942], ["O", 0.2279, 0.9386, 0.7921], ["O", 0.6242, 0.9841, 0.671], ["O", 0.2898, 0.7014, 0.6195], ["O", 0.2032, 0.1899, 0.7612], ["O", 0.4858, 0.8198, 0.5354], ["O", 0.6011, 0.6827, 0.8818], ["Ta", 0.8568, 0.0133, 0.7617], ["Ta", 0.7794, 0.0116, 0.6519], ["O", 0.3754, 0.2297, 0.616], ["O", 0.1316, 0.7117, 0.7942], ["O", 0.041, 0.8361, 0.4818], ["O", 0.5544, 0.6509, 0.7086], ["O", 0.2476, 0.2873, 0.9601], ["Ta", 0.449, 0.5343, 0.7183], ["O", 0.9826, 0.426, 0.4672], ["Ta", 0.6405, 0.9046, 0.8081], ["O", 0.1464, 0.7309, 0.8718], ["O", 0.7676, 0.0571, 0.9457], ["O", 0.4011, 0.8978, 0.9798], ["O", 0.955, 0.9143, 0.9014], ["O", 0.963, 0.7914, 0.5641], ["O", 0.094, 0.1472, 0.6804], ["Ta", 0.1502, 0.1916, 0.9299], ["O", 0.8305, 0.3357, 0.5481], ["O", 0.6028, 0.47, 0.6397], ["Ho", 0.4378, 0.0502, 0.6463], ["O", 0.4967, 0.9292, 0.7734], ["O", 0.7088, 0.8815, 0.5317], ["O", 0.3135, 0.9215, 0.8661], ["Ta", 0.0093, 0.7178, 0.5192], ["O", 0.1332, 0.6223, 0.4467], ["O", 0.801, 0.2725, 0.4654], ["O", 0.0357, 0.1727, 0.9712], ["O", 0.4199, 0.8614, 0.6766], ["O", 0.4924, 0.2757, 0.9462], ["O", 0.1491, 0.574, 0.9799], ["Ta", 0.3778, 0.9704, 0.8165], ["O", 0.9321, 0.0522, 0.475], ["O", 0.9447, 0.9554, 0.6509], ["O", 0.3881, 0.663, 0.8503], ["Ta", 0.6355, 0.5722, 0.5982], ["Ho", 0.5935, 0.322, 0.7854], ["O", 0.0371, 0.2953, 0.8194], ["Ho", 0.5854, 0.8363, 0.7107], ["O", 0.1969, 0.8649, 0.7168], ["O", 0.0326, 0.3093, 0.9099], ["O", 0.2808, 0.5127, 0.9207], ["Ta", 0.1171, 0.6006, 0.8372], ["O", 0.5949, 0.3002, 0.5911], ["Ho", 0.2645, 0.2834, 0.5633], ["O", 0.0603, 0.5483, 0.8914], ["O", 0.3993, 0.5669, 0.7719], ["Ta", 0.4115, 0.5185, 0.8262], ["O", 0.6578, 0.5098, 0.5433], ["O", 0.2351, 0.4849, 0.8306], ["Ta", 0.1011, 0.9667, 0.6755], ["O", 0.8683, 0.6684, 0.95], ["Ta", 0.9584, 0.236, 0.8639], ["O", 0.245, 0.9891, 0.6501], ["Ta", 0.4899, 0.4909, 0.5236], ["O", 0.3321, 0.8014, 0.4568], ["O", 0.1772, 0.2123, 0.4558], ["Ta", 0.4877, 0.3318, 0.6408], ["O", 0.4639, 0.5424, 0.5751], ["O", 0.8475, 0.1087, 0.866], ["O", 0.3095, 0.644, 0.7004], ["O", 0.7889, 0.1527, 0.6231], ["O", 0.1045, 0.2307, 0.5412], ["Ho", 0.9004, 0.4677, 0.9166], ["O", 0.2189, 0.0339, 0.9475], ["Ta", 0.1044, 0.8563, 0.7668], ["Ho", 0.7358, 0.0145, 0.488], ["O", 0.1059, 0.8047, 0.6545], ["O", 0.5968, 0.4955, 0.82], ["O", 0.8787, 0.5376, 0.7348], ["Ta", 0.6911, 0.6243, 0.834], ["O", 0.8035, 0.6501, 0.7949], ["O", 0.8161, 0.0343, 0.7084], ["Ta", 0.368, 0.3683, 0.9205], ["O", 0.5906, 0.4594, 0.4711], ["O", 0.3798, 0.3662, 0.4396], ["O", 0.7864, 0.3567, 0.7847], ["O", 0.5339, 0.2128, 0.6723], ["Ta", 0.6115, 0.8701, 0.5754], ["O", 0.8226, 0.8715, 0.4456], ["Ta", 0.7044, 0.6783, 0.9279], ["O", 0.8976, 0.897, 0.9896], ["Ta", 0.1857, 0.5973, 0.5919], ["O", 0.9279, 0.1594, 0.7682], ["O", 0.2745, 0.2652, 0.8881], ["O", 0.8843, 0.3817, 0.9809], ["O", 0.793, 0.6004, 0.8807], ["O", 0.7013, 0.1254, 0.5384], ["O", 0.3982, 0.3595, 0.5245], ["O", 0.4129, 0.3527, 0.8053], ["Ho", 0.917, 0.7499, 0.6256], ["O", 0.4509, 0.4315, 0.8779], ["Ho", 0.4445, 0.7938, 0.8941], ["O", 0.6003, 0.7405, 0.8076], ["O", 0.789, 0.6154, 0.6064], ["O", 0.0402, 0.0019, 0.7317], ["O", 0.2914, 0.7547, 0.9291], ["Ho", 0.7921, 0.452, 0.4968], ["O", 0.7553, 0.893, 0.6126], ["O", 0.0239, 0.3474, 0.7355], ["O", 0.2285, 0.4441, 0.5929], ["O", 0.5259, 0.9347, 0.8491], ["O", 0.8449, 0.3501, 0.8709], ["O", 0.0764, 0.7718, 0.9493], ["O", 0.7755, 0.7454, 0.6901], ["Ta", 0.811, 0.9705, 0.897], ["O", 0.5526, 0.4145, 0.7359], ["O", 0.8885, 0.622, 0.5036], ["O", 0.3979, 0.4313, 0.6751], ["Ta", 0.9255, 0.4246, 0.7726], ["O", 0.715, 0.0548, 0.7889], ["O", 0.6209, 0.7218, 0.4561], ["O", 0.5275, 0.9983, 0.5932], ["O", 0.5483, 0.7144, 0.955], ["Ho", 0.1465, 0.9099, 0.8995], ["Ta", 0.8391, 0.7033, 0.7384], ["O", 0.5801, 0.7297, 0.6044], ["O", 0.6492, 0.1129, 0.4348], ["O", 0.7079, 0.5187, 0.9548], ["Ta", 0.175, 0.6404, 0.9271], ["Ta", 0.0681, 0.1844, 0.7337], ["O", 0.9656, 0.9169, 0.7934], ["Ta", 0.2787, 0.7741, 0.6706], ["O", 0.1488, 0.6398, 0.5384], ["O", 0.7532, 0.8902, 0.8495], ["Ta", 0.4801, 0.7797, 0.4828], ["O", 0.7462, 0.8505, 0.7589], ["O", 0.3809, 0.1265, 0.8189], ["O", 0.0466, 0.6028, 0.6169], ["Ta", 0.7345, 0.2334, 0.5757], ["Ho", 0.0164, 0.233, 0.4884], ["O", 0.9881, 0.5253, 0.8127], ["O", 0.5327, 0.9431, 0.4654], ["O", 0.7247, 0.8405, 0.9257]]}, "structure_after_r2scan": {"lattice_angstrom": [[11.361, 0.0, 0.0], [0.0, 11.361, 0.0], [0.0, 0.0, 33.742]], "sites_fractional": [["Ge", 0.9673, 0.9326, 0.4447], ["Ge", 0.2626, 0.2702, 0.4177], ["Ge", 0.0248, 0.5056, 0.4248], ["Ge", 0.2289, 0.7134, 0.4218], ["Ge", 0.5276, 0.0124, 0.4144], ["Ge", 0.7528, 0.2225, 0.4156], ["Ge", 0.499, 0.4518, 0.4239], ["Ge", 0.7311, 0.7668, 0.4204], ["Ge", 0.1283, 0.3807, 0.3757], ["Ge", 0.3716, 0.1231, 0.3805], ["Ge", 0.1105, 0.8662, 0.3871], ["Ge", 0.3842, 0.6102, 0.3832], ["Ge", 0.6316, 0.361, 0.3769], ["Ge", 0.9027, 0.1038, 0.381], ["Ge", 0.6282, 0.8776, 0.3703], ["Ge", 0.8696, 0.6206, 0.3868], ["Ge", 0.9977, 0.249, 0.3369], ["Ge", 0.2419, 0.9943, 0.3403], ["Ge", 0.9917, 0.7468, 0.3401], ["Ge", 0.2555, 0.5034, 0.3359], ["Ge", 0.4966, 0.2438, 0.336], ["Ge", 0.7606, 0.0098, 0.335], ["Ge", 0.4943, 0.7444, 0.3368], ["Ge", 0.7509, 0.5004, 0.3383], ["Ge", 0.125, 0.125, 0.2946], ["Ge", 0.375, 0.375, 0.2946], ["Ge", 0.125, 0.625, 0.2946], ["Ge", 0.375, 0.875, 0.2946], ["Ge", 0.625, 0.125, 0.2946], ["Ge", 0.875, 0.375, 0.2946], ["Ge", 0.625, 0.625, 0.2946], ["Ge", 0.875, 0.875, 0.2946], ["Ge", 0.0, 0.0, 0.2525], ["Ge", 0.25, 0.25, 0.2525], ["Ge", 0.0, 0.5, 0.2525], ["Ge", 0.25, 0.75, 0.2525], ["Ge", 0.5, 0.0, 0.2525], ["Ge", 0.75, 0.25, 0.2525], ["Ge", 0.5, 0.5, 0.2525], ["Ge", 0.75, 0.75, 0.2525], ["Ge", 0.125, 0.375, 0.2104], ["Ge", 0.375, 0.125, 0.2104], ["Ge", 0.125, 0.875, 0.2104], ["Ge", 0.375, 0.625, 0.2104], ["Ge", 0.625, 0.375, 0.2104], ["Ge", 0.875, 0.125, 0.2104], ["Ge", 0.625, 0.875, 0.2104], ["Ge", 0.875, 0.625, 0.2104], ["Ge", 0.0, 0.25, 0.1683], ["Ge", 0.25, 0.0, 0.1683], ["Ge", 0.0, 0.75, 0.1683], ["Ge", 0.25, 0.5, 0.1683], ["Ge", 0.5, 0.25, 0.1683], ["Ge", 0.75, 0.0, 0.1683], ["Ge", 0.5, 0.75, 0.1683], ["Ge", 0.75, 0.5, 0.1683], ["Ge", 0.125, 0.125, 0.1263], ["Ge", 0.375, 0.375, 0.1263], ["Ge", 0.125, 0.625, 0.1263], ["Ge", 0.375, 0.875, 0.1263], ["Ge", 0.625, 0.125, 0.1263], ["Ge", 0.875, 0.375, 0.1263], ["Ge", 0.625, 0.625, 0.1263], ["Ge", 0.875, 0.875, 0.1263], ["Ge", 0.0066, 0.9947, 0.0819], ["Ge", 0.254, 0.2414, 0.0846], ["Ge", 0.0027, 0.5003, 0.0845], ["Ge", 0.2468, 0.7555, 0.084], ["Ge", 0.503, 0.0032, 0.0805], ["Ge", 0.7446, 0.2485, 0.085], ["Ge", 0.5019, 0.5023, 0.0833], ["Ge", 0.752, 0.7487, 0.0819], ["Ge", 0.1287, 0.3686, 0.0461], ["Ge", 0.3717, 0.1263, 0.0359], ["Ge", 0.1151, 0.8545, 0.0359], ["Ge", 0.3759, 0.6337, 0.0434], ["Ge", 0.6221, 0.3696, 0.0407], ["Ge", 0.8669, 0.1214, 0.0447], ["Ge", 0.6336, 0.8781, 0.0372], ["Ge", 0.8811, 0.6208, 0.0395], ["Ge", 0.9798, 0.2635, 0.0084], ["Ge", 0.2714, 0.966, 0.9975], ["Ge", 0.9601, 0.7429, 0.9836], ["Ge", 0.2586, 0.4909, 0.0079], ["Ge", 0.4692, 0.2887, 0.9963], ["Ge", 0.7838, 0.9848, 0.9945], ["Ge", 0.4882, 0.7667, 0.9988], ["Ge", 0.7709, 0.4691, 0.0011], ["Ho", 0.25, 0.2516, 0.8171], ["O", 0.9503, 0.7485, 0.7341], ["O", 0.084, 0.0818, 0.8867], ["O", 0.3877, 0.4251, 0.9834], ["O", 0.4282, 0.6178, 0.4942], ["O", 0.2127, 0.9077, 0.789], ["O", 0.6121, 0.9837, 0.6716], ["O", 0.2813, 0.6951, 0.6183], ["O", 0.1911, 0.1898, 0.7572], ["O", 0.4759, 0.8246, 0.5321], ["O", 0.5933, 0.6355, 0.8814], ["Ta", 0.8436, 0.0028, 0.7602], ["Ta", 0.7683, 0.9968, 0.6499], ["O", 0.379, 0.2383, 0.6134], ["O", 0.1118, 0.6895, 0.7912], ["O", 0.0259, 0.8297, 0.4807], ["O", 0.6055, 0.6577, 0.7166], ["O", 0.2504, 0.2727, 0.9583], ["Ta", 0.4825, 0.5342, 0.7126], ["O", 0.969, 0.4157, 0.4633], ["Ta", 0.6339, 0.8867, 0.807], ["O", 0.1424, 0.7077, 0.8687], ["O", 0.7661, 0.0381, 0.9452], ["O", 0.3959, 0.8819, 0.9796], ["O", 0.9493, 0.886, 0.8978], ["O", 0.9393, 0.7804, 0.5613], ["O", 0.0631, 0.1454, 0.6808], ["Ta", 0.1476, 0.1709, 0.9316], ["O", 0.8372, 0.3277, 0.5474], ["O", 0.5645, 0.5041, 0.6498], ["Ho", 0.4333, 0.0568, 0.6447], ["O", 0.4814, 0.9011, 0.7708], ["O", 0.6971, 0.9075, 0.5292], ["O", 0.3036, 0.8955, 0.8642], ["Ta", 0.9945, 0.7098, 0.517], ["O", 0.1254, 0.6141, 0.4465], ["O", 0.789, 0.2558, 0.4663], ["O", 0.0417, 0.1594, 0.9754], ["O", 0.4117, 0.872, 0.6698], ["O", 0.4907, 0.2689, 0.9441], ["O", 0.1494, 0.553, 0.976], ["Ta", 0.3594, 0.9414, 0.8139], ["O", 0.9313, 0.0535, 0.4766], ["O", 0.9364, 0.9532, 0.6468], ["O", 0.3887, 0.6428, 0.8425], ["Ta", 0.6283, 0.5558, 0.5989], ["Ho", 0.5921, 0.3038, 0.7779], ["O", 0.0563, 0.2501, 0.8241], ["Ho", 0.5525, 0.8427, 0.7117], ["O", 0.178, 0.8372, 0.7139], ["O", 0.0273, 0.2884, 0.9127], ["O", 0.2852, 0.497, 0.9168], ["Ta", 0.1096, 0.5765, 0.8338], ["O", 0.6186, 0.3427, 0.6014], ["Ho", 0.2656, 0.2868, 0.5605], ["O", 0.059, 0.5243, 0.8886], ["O", 0.4198, 0.5515, 0.7648], ["Ta", 0.4095, 0.4953, 0.8199], ["O", 0.6547, 0.4987, 0.5421], ["O", 0.2333, 0.4679, 0.8231], ["Ta", 0.0871, 0.9647, 0.6747], ["O", 0.8584, 0.6625, 0.9505], ["Ta", 0.9605, 0.2146, 0.8657], ["O", 0.2361, 0.9981, 0.6543], ["Ta", 0.488, 0.4868, 0.5215], ["O", 0.3187, 0.7928, 0.4569], ["O", 0.1737, 0.2141, 0.4545], ["Ta", 0.4784, 0.3397, 0.6434], ["O", 0.4593, 0.5212, 0.5752], ["O", 0.8448, 0.0925, 0.8662], ["O", 0.3533, 0.6614, 0.6964], ["O", 0.7758, 0.1394, 0.6209], ["O", 0.1077, 0.2313, 0.5392], ["Ho", 0.8986, 0.4488, 0.9153], ["O", 0.2162, 0.0141, 0.9487], ["Ta", 0.0803, 0.8328, 0.7633], ["Ho", 0.7346, 0.0453, 0.4876], ["O", 0.101, 0.8093, 0.6487], ["O", 0.5934, 0.4677, 0.8177], ["O", 0.8424, 0.5351, 0.7171], ["Ta", 0.6934, 0.5916, 0.8325], ["O", 0.7941, 0.5998, 0.7866], ["O", 0.8102, 0.0227, 0.7068], ["Ta", 0.361, 0.3478, 0.9171], ["O", 0.5874, 0.4547, 0.4693], ["O", 0.3748, 0.3661, 0.4372], ["O", 0.7789, 0.3493, 0.7794], ["O", 0.5266, 0.2146, 0.672], ["Ta", 0.6007, 0.8701, 0.5708], ["O", 0.8112, 0.8837, 0.4457], ["Ta", 0.7005, 0.6599, 0.926], ["O", 0.9018, 0.887, 0.9857], ["Ta", 0.1737, 0.5934, 0.5909], ["O", 0.9138, 0.1473, 0.7683], ["O", 0.2645, 0.241, 0.8865], ["O", 0.8888, 0.3717, 0.9807], ["O", 0.7984, 0.5865, 0.8783], ["O", 0.6707, 0.1521, 0.5394], ["O", 0.3961, 0.3549, 0.5203], ["O", 0.4121, 0.3336, 0.7943], ["Ho", 0.9079, 0.7441, 0.6234], ["O", 0.4327, 0.4, 0.8693], ["Ho", 0.4427, 0.7632, 0.8889], ["O", 0.614, 0.7186, 0.8104], ["O", 0.7798, 0.5952, 0.6106], ["O", 0.0361, 0.9903, 0.7309], ["O", 0.2908, 0.7352, 0.9251], ["Ho", 0.7848, 0.4398, 0.4952], ["O", 0.7414, 0.8875, 0.6089], ["O", 0.9987, 0.3488, 0.7366], ["O", 0.2187, 0.4409, 0.5917], ["O", 0.5123, 0.9061, 0.8456], ["O", 0.8508, 0.3369, 0.8683], ["O", 0.0743, 0.7504, 0.9469], ["O", 0.7822, 0.7732, 0.6782], ["Ta", 0.8091, 0.9529, 0.8965], ["O", 0.5779, 0.4107, 0.7291], ["O", 0.8781, 0.6105, 0.5002], ["O", 0.3865, 0.4206, 0.6815], ["Ta", 0.8904, 0.4503, 0.7635], ["O", 0.6965, 0.0415, 0.7852], ["O", 0.6135, 0.724, 0.4538], ["O", 0.515, 0.9921, 0.5928], ["O", 0.5492, 0.6986, 0.9548], ["Ho", 0.1424, 0.8885, 0.9006], ["Ta", 0.7952, 0.6954, 0.7259], ["O", 0.5838, 0.7161, 0.5938], ["O", 0.6426, 0.1108, 0.4324], ["O", 0.7144, 0.4974, 0.9521], ["Ta", 0.1738, 0.621, 0.9237], ["Ta", 0.0488, 0.1869, 0.734], ["O", 0.9506, 0.9037, 0.7912], ["Ta", 0.2756, 0.777, 0.6678], ["O", 0.1341, 0.6358, 0.5379], ["O", 0.7487, 0.8901, 0.8456], ["Ta", 0.4713, 0.7816, 0.4796], ["O", 0.7258, 0.8371, 0.7554], ["O", 0.3634, 0.0979, 0.816], ["O", 0.0378, 0.5988, 0.6176], ["Ta", 0.7324, 0.2433, 0.5775], ["Ho", 0.0172, 0.2315, 0.487], ["O", 0.9854, 0.4957, 0.8086], ["O", 0.5143, 0.9429, 0.4616], ["O", 0.7092, 0.8229, 0.9173]]}, "definitions": "The barrier for holes is the channel's valence edge less the insulator's, and that for electrons is the insulator's conduction edge less the channel's. By our own rule, the glass's valence edge passes over one filled level for every 20 anions, which in oxides usually puts it 0.2 to 0.7 eV under the highest, and with nitrogen can put it further. Its conduction edge passes over up to as many empty levels that are spread over fewer than ten atoms.", "run_times": ["r²SCAN and HSE06 on the channel's crystal in our DFT code (8 atoms): 44 s on 16 vCPUs (Intel Xeon).", "melt, quench and vibrations of the glass with PET-MAD, 6 runs (96 atoms): 1,197 to 1,975 s each on 4 vCPUs (AMD EPYC).", "r²SCAN relaxation of the glass in our DFT code, 6 runs (96 atoms): 202 to 640 s each on 16 vCPUs (AMD EPYC, Intel Xeon).", "levels of the glass in our DFT code, once with HSE06 and twice with dielectric-dependent PBE0, 6 runs (96 atoms): 179 to 404 s each on 16 vCPUs (AMD EPYC, Intel Xeon).", "melt and quench of the insulator on the channel with PET-MAD, 10 runs (232 atoms): 652 to 1,073 s each on 16 vCPUs (AMD EPYC, Intel Xeon).", "r²SCAN relaxation of the stack in our DFT code, 10 runs (232 atoms): 427 to 1,250 s each on 16 vCPUs (AMD EPYC, Intel Xeon)."]}